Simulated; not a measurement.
{"formula": "Ca2(O2)F5", "space_group": "Cmmm", "property": "phonon spectrum", "method": {"name": "harmonic phonons by finite displacements in r²SCAN", "program": "Our DFT code for the forces and phonopy 4.13 for the interpolation, with our own scripts for the force constants and sums", "known_error": "In our tests of r²SCAN, 11 of 136 crystals with a measured structure had an imaginary mode, and in 7 crystals whose lowest mode was at 20i to 73i cm⁻¹, VASP's lay within 9 cm⁻¹ of it."}, "notes": ["The force constants are from frozen waves at 6 distinct wavevectors, on a superlattice that is at least 8 Å across.", "The zone's boundary is listed only where a wave doubles the cell.", "The dispersion's lines are in the reciprocal axes of the conventional cell, and run from Γ up to the wave that doubles the primitive cell. A point with * is interpolated, which is least sure for the lowest branches, and can make a real mode imaginary. On a superlattice under 10 Å across, a low mode with * can be off by half or more, as one was in our test of HfVGe. Without the LO–TO splitting, its longitudinal modes may be too low at ζ = 0, and any interpolated point is less sure.", "A negative frequency is an imaginary one.", "Wavevectors q are in the reciprocal axes of the conventional cell. After ≡ comes the shortest equivalent one.", "The remaining notes are on the crystal's structure and ground state.", "Where the moments lie on non-metals, the gap in r²SCAN can be far narrower than a hybrid functional's.", "r²SCAN can choose the wrong magnetic order, or give one to a crystal that really has none."], "caution": "Some of these results are doubtful; see the notes after them.", "structure": {"cell": {"a": 4.265, "b": 14.486, "c": 4.505}, "sites": [["Ca", "4i", 0, 0.1493, 0], ["O", "4j", 0, 0.4604, 0.5], ["F", "2a", 0, 0, 0], ["F", "4i", 0, 0.3107, 0], ["F", "4j", 0, 0.1232, 0.5]], "relaxed_in": "r²SCAN", "starting_structure": "a calculated one from the Alexandria database"}, "values": {"has_imaginary_modes": true, "most_imaginary_frequency_cm-1": -137, "most_imaginary_at": "q = (1/2, 1/2, 1/2)", "highest_frequency_cm-1": 1734, "optical_frequencies_at_gamma_cm-1": [-109, -65, -52, 59, 92, 101, 107, 109, 123, 140, 145, 156, 175, 183, 276, 285, 291, 328, 360, 365, 416, 447, 466, 1726], "frequencies_at_zone_boundary_cm-1": {"q = (1/2, 1/2, 1/2)": [-137, 38, 66, 74, 88, 91, 103, 105, 124, 145, 160, 166, 193, 203, 206, 243, 247, 261, 313, 316, 316, 333, 350, 429, 439, 487, 1728], "q = (1/2, 1/2, 0)": [-132, 42, 56, 84, 99, 104, 104, 113, 120, 125, 128, 130, 142, 167, 170, 204, 250, 268, 308, 323, 332, 360, 363, 430, 436, 478, 1734], "q = (1, 0, 0) ≡ (0, 1, 0)": [-107, -81, -52, 19, 61, 78, 80, 84, 97, 102, 111, 129, 149, 162, 173, 180, 183, 236, 279, 285, 304, 361, 365, 416, 447, 498, 1725], "q = (0, 0, 1/2)": [-106, -43, -36, 41, 54, 69, 84, 85, 88, 99, 105, 126, 144, 167, 211, 216, 263, 274, 278, 281, 286, 346, 379, 416, 447, 475, 1718], "q = (1, 0, 1/2) ≡ (0, 1, 1/2)": [-105, -46, -29, 59, 59, 75, 83, 88, 98, 102, 103, 164, 166, 168, 192, 208, 234, 252, 276, 286, 303, 342, 358, 416, 447, 504, 1718]}, "dispersion_cm-1": {"(ζ, 0, 0)": {"ζ = 0": [-109, -65, -52, 0, 0, 0, 59, 92, 101, 107, 109, 123, 140, 145, 156, 175, 183, 276, 285, 291, 328, 360, 365, 416, 447, 466, 1726], "ζ = 1/2*": [-132, 48, 56, 84, 94, 104, 104, 119, 120, 121, 125, 131, 143, 164, 170, 211, 246, 269, 308, 321, 334, 360, 363, 430, 436, 478, 1734], "ζ = 1": [-107, -81, -52, 19, 61, 78, 80, 84, 97, 102, 111, 129, 149, 162, 173, 180, 183, 236, 279, 285, 304, 361, 365, 416, 447, 498, 1725]}, "(0, ζ, 0)": {"ζ = 0": [-109, -65, -52, 0, 0, 0, 59, 92, 101, 107, 109, 123, 140, 145, 156, 175, 183, 276, 285, 291, 328, 360, 365, 416, 447, 466, 1726], "ζ = 1/2*": [-108, -75, -52, 13, 51, 60, 65, 86, 103, 110, 111, 114, 147, 152, 160, 178, 180, 271, 282, 285, 310, 360, 365, 416, 447, 484, 1726], "ζ = 1": [-107, -81, -52, 19, 61, 78, 80, 84, 97, 102, 111, 129, 149, 162, 173, 180, 183, 236, 279, 285, 304, 361, 365, 416, 447, 498, 1725]}, "(0, 0, ζ)": {"ζ = 0": [-109, -65, -52, 0, 0, 0, 59, 92, 101, 107, 109, 123, 140, 145, 156, 175, 183, 276, 285, 291, 328, 360, 365, 416, 447, 466, 1726], "ζ = 1/4*": [-107, -53, -45, 38, 41, 63, 82, 90, 95, 100, 113, 121, 133, 171, 171, 195, 218, 276, 285, 285, 306, 354, 375, 416, 447, 470, 1722], "ζ = 1/2": [-106, -43, -36, 41, 54, 69, 84, 85, 88, 99, 105, 126, 144, 167, 211, 216, 263, 274, 278, 281, 286, 346, 379, 416, 447, 475, 1718]}}, "density_of_states": {"bin_width_cm-1": 100, "percent_of_modes": [19, 29, 17, 12, 11, 0, 0, 0, 0, 0, 0, 0, 0, 0, 0, 0, 0, 4], "percent_imaginary": 7.4}, "mean_frequency_cm-1": null, "zero_point_energy_meV_per_atom": null, "vibrational_entropy_J_per_K_mol_atoms": null, "isochoric_heat_capacity_J_per_K_mol_atoms": null}, "ground_state": {"method": "r²SCAN", "program": "our DFT code", "energy_above_hull_meV_per_atom": 118, "magnetic_order": "ferromagnetic", "kind_of_order_is_decided_in_this_method": false}, "notes_on_the_results": {"notes": ["With so small a gap the electrons are smeared by 0.15 eV, as a metal's are, which can put some of them across it.", "The band gap in r²SCAN is too small for Born charges, so the LO–TO splitting is left out near Γ, and the top of each band of modes may be too low. So may the highest frequency, and any gap between the bands may be too wide or not be real.", "There are imaginary modes at 6 of the 6 wavevectors that were calculated. The lowest calculated mode is 137i cm⁻¹ at q = (1/2, 1/2, 1/2). It has 51% of its kinetic energy on F and 49% on O. O moves furthest. So the crystal would distort at 0 K, unless zero-point motion prevents it. Heat can make such a structure stable, which harmonic phonons can't show.", "The sums over the modes don't count as values, since they need every mode to be real. With every imaginary mode, which is 7.4% of all, taken as a real one of the same size, the sums over the zone give a mean frequency of 261 cm⁻¹, a zero-point energy of 48.5 meV per atom, and at 298 K an entropy of 31.1 and a heat capacity of 21.7 J/(K·mol of atoms). The lowest gap in the spectrum runs from 379 to 416 cm⁻¹.", "The forces are those of its calculated ferromagnetic order at 0 K.", "The remaining notes are on the crystal's structure and ground state.", "The magnetic order is undecided, since the lowest states are too close to rank with confidence."]}, "run_times": {"this_property": ["Our DFT code, r²SCAN single point, 46 runs (spin-polarised): from 14 s (9 atoms, 512 k-points) to 2.5 min (18 atoms, 256 k-points) on 16 vCPUs, summing to 33 min.", "phonopy, phonon spectrum and thermal properties from given force constants (9 atoms): 3 s on 4 vCPUs (AMD EPYC).", "phonopy, phonon density of states from given force constants (9 atoms): 3 s on 4 vCPUs (AMD EPYC).", "phonopy, phonon dispersion from given force constants (9 atoms): 2 s on 4 vCPUs (AMD EPYC).", "Together these used 8.7 vCPU-hours."]}}